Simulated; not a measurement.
{"formula": "C13H8AgF3N2O3S2", "space_group": "P-1", "property": "point defect", "of": {"defect": "C vacancy", "site": ["C", "2i", 0.4667, 0.7437, 0.2255]}, "method": {"name": "r²SCAN+rVV10 supercell at one k-point, searched from several starting structures in PBEsol, corrected for its size, and set against HSE06's band edges", "program": "VASP 6.6.1, with our DFT code for the band edges and the permittivity, and pydefect 0.10.1 for the correction"}, "notes": ["The remaining notes are on the crystal's structure and ground state.", "r²SCAN+rVV10 puts Cu's and Ag's filled d levels too high, so such a compound's gap is typically 0.6 to 1.1 eV too narrow, and can close."], "caution": "Some of these results are doubtful; see the notes after them.", "values": {"host_band_gap_eV": 3.41, "stable_charges": [0], "transition_levels": [], "formation_energy_with_fermi_level_at_valence_band_top_eV": {"0": 0.57, "-1": 4.12}, "formation_energy_with_fermi_level_in_mid_gap_eV": 0.57, "growth_for_these_energies": {"chemical_potentials_from_elements_at_0_K_eV": {"C": 0.0}, "in_equilibrium_with": ["the phases into which the crystal would decompose, in its place", "elemental C", "H₂ gas at 1000 K and 1 bar", "solid CO₂ from the Materials Project", "solid C₃H₃O₃N₃ from the Materials Project"]}}, "structure": {"cell": {"a": 7.96, "b": 9.724, "c": 10.218, "alpha": 110.65, "beta": 100.42, "gamma": 97.08}, "sites": [["Ag", "2i", 0.2142, 0.3489, 0.3733], ["C", "2i", 0.0125, 0.9818, 0.1951], ["C", "2i", 0.0036, 0.7646, 0.3216], ["C", "2i", 0.1, 0.1565, 0.8742], ["C", "2i", 0.1054, 0.2633, 0.811], ["C", "2i", 0.1227, 0.0123, 0.3291], ["C", "2i", 0.1188, 0.9028, 0.3901], ["C", "2i", 0.2488, 0.5283, 0.1767], ["C", "2i", 0.3257, 0.6336, 0.1313], ["C", "2i", 0.3305, 0.1374, 0.5305], ["C", "2i", 0.3881, 0.7998, 0.833], ["C", "2i", 0.4377, 0.6383, 0.4013], ["C", "2i", 0.4667, 0.7437, 0.2255], ["C", "2i", 0.474, 0.2534, 0.6361], ["O", "2i", 0.1065, 0.6209, 0.8111], ["O", "2i", 0.113, 0.7081, 0.6149], ["O", "2i", 0.2898, 0.5266, 0.6436], ["N", "2i", 0.2407, 0.1446, 0.4125], ["N", "2i", 0.3042, 0.5306, 0.3096], ["H", "2i", 0.0147, 0.0667, 0.149], ["H", "2i", -0.0004, 0.682, 0.37], ["H", "2i", 0.1371, 0.4414, 0.1077], ["H", "2i", 0.187, 0.1818, 0.9781], ["H", "2i", 0.1964, 0.3701, 0.8654], ["H", "2i", 0.2735, 0.6295, 0.0243], ["H", "2i", 0.4743, 0.639, 0.5091], ["H", "2i", 0.4694, 0.1739, 0.8081], ["S", "2i", 0.2033, 0.6463, 0.7115], ["S", "2i", 0.2726, 0.9706, 0.5525], ["F", "2i", 0.3308, 0.9179, 0.9122], ["F", "2i", 0.4863, 0.7522, 0.9232], ["F", "2i", 0.4915, 0.8459, 0.7605]], "relaxed_in": "r²SCAN+rVV10", "starting_structure": "a measured one from the Crystallography Open Database"}, "ground_state": {"method": "r²SCAN+rVV10", "program": "our DFT code", "energy_above_hull_meV_per_atom": 294, "magnetic_order": "none"}, "notes_on_the_results": {"notes": ["Charges from +2 to −2 were calculated, in a supercell of 128 atoms whose images lie 11.4 Å apart. There, at one mean-value k-point, away from Γ, VASP relaxed nine defect structures with PBEsol, and then, with r²SCAN+rVV10, the best at each charge that the defect held. A relaxation stops, often at its first step in the second functional, once it is predicted to gain under 4 meV more in the first or 8 meV in the second, and that gain is counted. One that runs out of steps may have up to 50 meV left. The size correction (after Kumagai and Oba) uses a static permittivity of 3.4 to 4.6 by axis. Of two sites it is on the one that is lowest at a charge of 0, by 0.19 eV in PBEsol. Its other charges were started only there, and on another site its levels may differ. Of the 13 sites that C has, only three were calculated.", "Aligned by the mean electrostatic potential, HSE06's valence-band top lies 0.54 eV below r²SCAN+rVV10's, and its conduction-band bottom 0.39 eV above r²SCAN+rVV10's, whose gap is 2.48 eV with the supercell's settings. Unless it is said below, a deep level stays put while those edges move, so its depth changes by that edge's shift.", "The defect is neutral at every Fermi level, with no level in the gap. No negative state was found to be stable in the gap (though the crossing (0/−1) lies only 0.13 eV inside the conduction band).", "At a charge of 0, one H atom nearby moves 1.7 Å, into the empty site, and then has 1 C at 1.11 Å, while one other H atom moves 1.7 Å towards the site, and 3 atoms have between them formed 1 C–H bond of 1.11 Å and 1 C–C bond of 1.49 Å.", "By these energies the crystal can't form from F₂, H₂, N₂ and O₂ at 1000 K and 1 bar (−1.09 eV for F, −0.71 eV for H, −1.03 eV for N and −1.10 eV for O), so, of the growths that its competing phases allow, the one that needs the least of those gases is taken, whether or not it is the best. These energies put the crystal 294 meV per atom above its competing phases of other formulas, so it is taken as level with them, which narrows the chemical potentials' range or fixes them.", "It didn't settle on every site, so a lower one may have been missed.", "No growth is in equilibrium with so unstable a crystal. Its own atoms' chemical potentials are on average 0.29 eV higher than those that are used, and one element's may be many times that, which would shift the formation energies, but not the levels.", "At a charge of −1, where it isn't stable, the last carriers may be the band's own, which only so small a cell holds near the defect. Only the nearest neighbours are listed, so longer bonds may be left out. HSE06 often makes so wide a gap too narrow, by a few tenths of an eV or, in the widest, by over 2 eV, so levels may lie further from one edge or both than is given, and one just inside the true gap may be missed. The edges' error also passes into the formation energies of charged states, and of those with a shallow or localised carrier.", "The remaining notes are on the crystal's structure and ground state.", "Its volume ends 6% smaller than in the measured structure from which it began. The calculation leaves out thermal and zero-point expansion."], "on_the_method": {"known_error": "This sort of defect wasn't checked systematically, but donors' levels deeper than 0.1 eV were 0.4 eV from measured ones on average, and anion vacancies' 0.6 eV; formation energies were 0.5 eV off for Schottky and Frenkel pairs, nearly all in halides, and a like calculation of neutral oxygen vacancies was 0.8 eV off."}}, "run_times": {"this_property": ["Our DFT code, r²SCAN single point, 2 runs (64 atoms): 12 s (18 k-points) and 35 s (80 k-points) on 16 vCPUs (AMD EPYC).", "Our DFT code, r²SCAN single point with band energies, 3 runs (64 atoms): from 25 s (36 k-points, bands at 4 k-points) to 35 s (18 k-points, bands at 65 k-points) on 16 vCPUs, summing to 86 s.", "Our DFT code, HSE06 single point with band energies (64 atoms, 12 k-points, bands at 2 k-points): 6.7 min on 32 vCPUs (Intel Xeon).", "Our DFT code, r²SCAN DFPT Γ-point phonons, permittivity and Born charges with their ground state (64 atoms, 36 k-points, further k-points of its own for the field's response): 3.7 min on 16 vCPUs (AMD EPYC).", "pydefect, finite-size charge corrections, 7 runs: 2 to 3 s each on 4 vCPUs (AMD EPYC), summing to 16 s.", "Its runs, timed or not, include those on the perfect crystal, and any on an element, but not those behind its hull of competing phases."]}}